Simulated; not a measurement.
{"material": "RuAl(110) on VC(001) (rock salt structure)", "family": "metal films on conducting carbides and nitrides", "design": {"metal": "RuAl(110)", "substrate": "VC(001)"}, "interface": "RuAl(110) on VC(001) (rock salt structure)", "metal_structure": "caesium chloride", "model": "A clean film on a clean face, at 0 K. It is strained to a common cell with at least six of its atoms to a layer, and never to a smaller one or a multiple of that, even where the two lattices match, so it usually meets the face at many different sites. The work of adhesion is the work to part them, or twice the metal's surface energy if that is less. The contact angle follows from it by the Young–Dupré equation.", "method": "r²SCAN+rVV10 with PAW at 450 eV, in the DFT code. The learned potential PET-MAD searched for the face's reconstruction and the film's placing, and DFT relaxed the lowest that it found, with the ceramic's lower half held and the film's outer layers rigid. There is no dipole correction. Each material's crystal and surface energy, and an insulator's band edges, were calculated once beforehand, and aren't among this design's timed runs.", "check_against_measurements": {"summary": "The work of adhesion was compared with published wetting, mostly read at second hand (Samsonov 1980, Xiao 1996, Nicholas 1998, Frage 2002, and others). Nearly all is of liquid drops, whose works were divided by 0.78, the median ratio of the liquids' measured tensions to the calculated surface energies. Only six pairs on these crystals were scored, too few for a verdict. Changes between Ag, Cu, Co and Ni on TiN were 0.89 J/m² off, against 1.68 for predicting none. The one change of substrate was 2.7 J/m² off, against a single doubtful angle for Co on ZrN, so the least change is supported only for a change of metal. On TiN and TiC, Ag, Cu, Co and Sn came out 0.5 to 1.2 J/m² too high. Pairs that reacted in the laboratory or were disputed were left out, though some are allowed here, such as Co on TiC. The angle was not scored, and the height is unchecked. Those six are all on the rock salt structure. Two that were found later, Cu on Mo₂C and Ag on Ti₂SnC, were missed by 0.1 and 0.2 J/m². The second was calculated to wet fully, so its value is just twice silver's surface energy. The other structures are unchecked, as are films of Sb, Bi and compounds.", "properties": {"work of adhesion": {"bar": "missed, with an error in a change of 1.30 J/m² where at most 0.45 was allowed, on 4 independent changes where 8 were needed", "least_change_taken_as_resolved": "1.5 J/m²"}}}, "warnings": ["The film is perfectly ordered, and none of its elements is let gather at a face. Its contact angle is only formal."], "work_of_adhesion_J_per_m2": 3.27, "work_to_part_J_per_m2": 3.27, "work_to_part_before_sides_relax_J_per_m2": 4.06, "work_to_part_by_PET_MAD_J_per_m2": 2.76, "contact_angle_degrees": 78, "metal_surface_energy_J_per_m2": 2.7, "ceramic_surface_energy_mean_of_both_faces_J_per_m2": 1.71, "first_layer_above_highest_ceramic_atom_angstrom": 1.91, "first_layer_to_nearest_ceramic_atom": {"Al–C": {"least_angstrom": 2.19, "mean_angstrom": 2.49}, "Al–V": {"least_angstrom": 2.64, "mean_angstrom": 2.8}, "Ru–C": {"least_angstrom": 2.04, "mean_angstrom": 2.12}, "Ru–V": {"least_angstrom": 2.43, "mean_angstrom": 2.57}}, "in_the_top_angstrom_of_a_cell_of_the_bare_face": "1 C and 1 V", "area_angstrom2": 77.1, "film_principal_strains": [0.0425, -0.0171], "angle_as_laid_between_film_shortest_in_plane_bond_and_face_shortest_repeat_degrees": 16.7, "k_mesh": [3, 3, 1], "crystals": ["RuAl is indexed in Pm-3m, with a = 2.977 Å, as DFT relaxed it. It started from the Crystallography Open Database's entry 1527371, which PET-MAD relaxed first."], "structure_relaxed_by_PET_MAD": {"cell_angstrom": [[-8.779, 0.0, 0.0], [-2.926, -8.779, 0.0], [0.0, 0.0, 25.742]], "elements": ["C", "C", "C", "C", "C", "C", "C", "C", "C", "V", "V", "V", "V", "V", "V", "V", "V", "V", "C", "C", "C", "C", "C", "C", "C", "C", "C", "V", "V", "V", "V", "V", "V", "V", "V", "V", "C", "C", "C", "C", "C", "C", "C", "C", "C", "V", "V", "V", "V", "V", "V", "V", "V", "V", "C", "C", "C", "C", "C", "C", "C", "C", "C", "V", "V", "V", "V", "V", "V", "V", "V", "V", "Al", "Al", "Al", "Al", "Al", "Al", "Ru", "Ru", "Ru", "Ru", "Ru", "Ru", "Al", "Al", "Al", "Al", "Al", "Al", "Ru", "Ru", "Ru", "Ru", "Ru", "Ru", "Al", "Al", "Al", "Al", "Al", "Al", "Ru", "Ru", "Ru", "Ru", "Ru", "Ru", "Al", "Al", "Al", "Al", "Al", "Al", "Ru", "Ru", "Ru", "Ru", "Ru", "Ru"], "positions_angstrom": [[-7.316, -4.39, 5.5], [-7.316, -1.464, 5.5], [-4.39, -4.39, 5.5], [-4.39, -1.464, 5.5], [-7.316, -7.316, 5.5], [-1.464, -4.39, 5.5], [-1.464, -1.464, 5.5], [-4.39, -7.316, 5.5], [-10.242, -7.316, 5.5], [-8.779, -5.853, 5.676], [-8.779, -2.926, 5.676], [-5.853, -5.853, 5.676], [-5.853, -2.926, 5.676], [-5.853, -0.0, 5.676], [-2.927, -5.853, 5.676], [-2.927, -2.926, 5.676], [-2.927, -0.0, 5.676], [-0.0, -0.0, 5.676], [-8.779, -5.852, 7.616], [-8.779, -2.926, 7.616], [-5.852, -5.852, 7.616], [-5.852, -2.926, 7.616], [-8.779, -8.778, 7.616], [-2.926, -5.852, 7.616], [-2.926, -2.926, 7.616], [-5.852, -8.778, 7.616], [-2.926, -8.778, 7.616], [-7.316, -4.389, 7.616], [-7.316, -1.463, 7.616], [-4.389, -4.389, 7.616], [-4.389, -1.463, 7.616], [-7.316, -7.316, 7.616], [-1.463, -4.389, 7.616], [-1.463, -1.463, 7.616], [-4.389, -7.316, 7.616], [-10.242, -7.316, 7.616], [-7.304, -4.377, 9.656], [-7.315, -1.438, 9.659], [-4.39, -4.409, 9.696], [-4.389, -1.447, 9.694], [-7.304, -7.304, 9.678], [-1.463, -4.418, 9.659], [-1.475, -1.481, 9.657], [-4.401, -7.331, 9.678], [-10.242, -7.319, 9.693], [-8.75, -5.863, 9.651], [-8.778, -2.924, 9.603], [-5.85, -5.857, 9.666], [-5.825, -2.918, 9.693], [-5.833, 0.044, 9.708], [-2.95, -5.894, 9.712], [-2.958, -2.934, 9.692], [-2.93, 0.008, 9.663], [-0.032, 0.01, 9.65], [-8.753, -5.81, 12.031], [-8.78, -2.927, 11.72], [-5.874, -5.832, 12.042], [-5.866, -2.856, 11.803], [-5.842, 0.036, 11.844], [-2.94, -5.89, 11.841], [-2.914, -2.997, 11.807], [-2.906, -0.022, 12.046], [-0.026, -0.044, 12.03], [-7.306, -4.23, 11.609], [-7.372, -1.409, 11.585], [-4.373, -4.426, 11.666], [-4.411, -1.418, 11.662], [-7.271, -7.26, 11.642], [-1.407, -4.446, 11.584], [-1.474, -1.624, 11.609], [-4.431, -7.373, 11.642], [-10.24, -7.316, 11.674], [-13.661, -4.458, 14.238], [-9.736, -5.848, 14.041], [-14.629, -7.314, 14.047], [-10.746, -8.779, 14.042], [-15.593, -10.169, 14.232], [-8.776, -2.927, 13.901], [-6.213, -2.449, 13.772], [-11.339, -3.404, 13.776], [-7.34, -5.392, 13.764], [-12.105, -6.376, 13.788], [-8.378, -8.254, 13.791], [-13.141, -9.237, 13.764], [-6.846, -3.691, 16.039], [-11.685, -5.1, 16.073], [-7.826, -6.599, 16.068], [-12.655, -8.031, 16.069], [-8.795, -9.53, 16.071], [-10.707, -2.159, 16.038], [-13.166, -2.924, 16.128], [-9.264, -4.366, 15.964], [-14.148, -5.892, 16.076], [-10.239, -7.315, 16.029], [-15.111, -8.738, 16.076], [-11.214, -10.265, 15.964], [-13.653, -4.39, 18.137], [-9.751, -5.853, 18.137], [-14.628, -7.316, 18.137], [-10.726, -8.779, 18.137], [-15.604, -10.242, 18.137], [-8.776, -2.927, 18.137], [-6.337, -2.195, 18.137], [-11.214, -3.658, 18.137], [-7.312, -5.122, 18.137], [-12.19, -6.585, 18.137], [-8.288, -8.048, 18.137], [-13.165, -9.511, 18.137], [-6.825, -3.658, 20.242], [-11.702, -5.122, 20.242], [-7.8, -6.585, 20.242], [-12.677, -8.048, 20.242], [-8.776, -9.511, 20.242], [-10.726, -2.195, 20.242], [-13.165, -2.927, 20.242], [-9.263, -4.39, 20.242], [-14.14, -5.853, 20.242], [-10.239, -7.316, 20.242], [-15.116, -8.779, 20.242], [-11.214, -10.242, 20.242]]}, "structure_relaxed_by_DFT": {"cell_angstrom": [[-8.779, 0.0, 0.0], [-2.926, -8.779, 0.0], [0.0, 0.0, 25.742]], "elements": ["C", "C", "C", "C", "C", "C", "C", "C", "C", "V", "V", "V", "V", "V", "V", "V", "V", "V", "C", "C", "C", "C", "C", "C", "C", "C", "C", "V", "V", "V", "V", "V", "V", "V", "V", "V", "C", "C", "C", "C", "C", "C", "C", "C", "C", "V", "V", "V", "V", "V", "V", "V", "V", "V", "C", "C", "C", "C", "C", "C", "C", "C", "C", "V", "V", "V", "V", "V", "V", "V", "V", "V", "Al", "Al", "Al", "Al", "Al", "Al", "Ru", "Ru", "Ru", "Ru", "Ru", "Ru", "Al", "Al", "Al", "Al", "Al", "Al", "Ru", "Ru", "Ru", "Ru", "Ru", "Ru", "Al", "Al", "Al", "Al", "Al", "Al", "Ru", "Ru", "Ru", "Ru", "Ru", "Ru", "Al", "Al", "Al", "Al", "Al", "Al", "Ru", "Ru", "Ru", "Ru", "Ru", "Ru"], "positions_angstrom": [[-7.316, -4.39, 5.5], [-7.316, -1.464, 5.5], [-4.39, -4.39, 5.5], [-4.39, -1.464, 5.5], [-7.316, -7.316, 5.5], [-1.464, -4.39, 5.5], [-1.464, -1.464, 5.5], [-4.39, -7.316, 5.5], [-10.242, -7.316, 5.5], [-8.779, -5.853, 5.676], [-8.779, -2.926, 5.676], [-5.853, -5.853, 5.676], [-5.853, -2.926, 5.676], [-5.853, -0.0, 5.676], [-2.927, -5.853, 5.676], [-2.927, -2.926, 5.676], [-2.927, -0.0, 5.676], [-0.0, -0.0, 5.676], [-8.779, -5.852, 7.616], [-8.779, -2.926, 7.616], [-5.852, -5.852, 7.616], [-5.852, -2.926, 7.616], [-8.779, -8.778, 7.616], [-2.926, -5.852, 7.616], [-2.926, -2.926, 7.616], [-5.852, -8.778, 7.616], [-2.926, -8.778, 7.616], [-7.316, -4.389, 7.616], [-7.316, -1.463, 7.616], [-4.389, -4.389, 7.616], [-4.389, -1.463, 7.616], [-7.316, -7.316, 7.616], [-1.463, -4.389, 7.616], [-1.463, -1.463, 7.616], [-4.389, -7.316, 7.616], [-10.242, -7.316, 7.616], [-7.301, -4.372, 9.67], [-7.318, -1.437, 9.672], [-4.39, -4.397, 9.706], [-4.388, -1.455, 9.706], [-7.307, -7.303, 9.692], [-1.461, -4.414, 9.672], [-1.478, -1.48, 9.67], [-4.397, -7.327, 9.692], [-10.242, -7.315, 9.706], [-8.752, -5.865, 9.624], [-8.778, -2.926, 9.611], [-5.849, -5.85, 9.646], [-5.823, -2.918, 9.65], [-5.842, 0.021, 9.662], [-2.935, -5.873, 9.663], [-2.956, -2.934, 9.65], [-2.93, -0.001, 9.643], [-0.027, 0.013, 9.625], [-8.753, -5.822, 12.015], [-8.778, -2.926, 11.718], [-5.883, -5.826, 11.975], [-5.872, -2.859, 11.799], [-5.828, 0.039, 11.809], [-2.95, -5.891, 11.809], [-2.906, -2.993, 11.798], [-2.895, -0.026, 11.976], [-0.025, -0.031, 12.016], [-7.308, -4.248, 11.612], [-7.37, -1.418, 11.594], [-4.385, -4.431, 11.663], [-4.392, -1.422, 11.662], [-7.28, -7.251, 11.639], [-1.408, -4.434, 11.594], [-1.47, -1.604, 11.612], [-4.425, -7.38, 11.639], [-10.241, -7.315, 11.673], [-13.662, -4.453, 14.254], [-9.739, -5.861, 14.048], [-14.63, -7.316, 14.079], [-10.742, -8.771, 14.048], [-15.598, -10.178, 14.254], [-8.778, -2.926, 13.905], [-6.22, -2.458, 13.767], [-11.336, -3.396, 13.767], [-7.352, -5.419, 13.742], [-12.114, -6.349, 13.77], [-8.367, -8.283, 13.771], [-13.129, -9.213, 13.743], [-6.843, -3.691, 16.049], [-11.688, -5.097, 16.081], [-7.828, -6.594, 16.078], [-12.653, -8.038, 16.078], [-8.793, -9.535, 16.081], [-10.711, -2.162, 16.049], [-13.167, -2.927, 16.113], [-9.264, -4.37, 15.959], [-14.15, -5.893, 16.072], [-10.24, -7.316, 16.006], [-15.11, -8.739, 16.072], [-11.217, -10.262, 15.96], [-13.654, -4.39, 18.126], [-9.753, -5.853, 18.126], [-14.63, -7.316, 18.126], [-10.728, -8.779, 18.126], [-15.605, -10.242, 18.126], [-8.777, -2.927, 18.126], [-6.339, -2.195, 18.126], [-11.216, -3.658, 18.126], [-7.314, -5.121, 18.126], [-12.191, -6.584, 18.126], [-8.29, -8.047, 18.126], [-13.166, -9.51, 18.126], [-6.826, -3.658, 20.231], [-11.704, -5.121, 20.231], [-7.802, -6.584, 20.231], [-12.679, -8.047, 20.231], [-8.777, -9.51, 20.231], [-10.728, -2.195, 20.231], [-13.167, -2.926, 20.231], [-9.265, -4.39, 20.231], [-14.142, -5.853, 20.231], [-10.24, -7.316, 20.231], [-15.117, -8.779, 20.231], [-11.216, -10.242, 20.231]]}, "notes_on_the_results": {"warnings": ["The ceramic's highest atom, from which the height is taken, is one C that stands 0.23 Å higher than the top of the bare face. It needn't have risen alone."]}, "run_times": ["search of a film's placings with PET-MAD (120 atoms): 52 s on 16 vCPUs (AMD EPYC).", "r²SCAN+rVV10 relaxation of a slab, 5 runs (48 to 120 atoms): 37 to 240 s each on 16 vCPUs (AMD EPYC, Intel Xeon)."]}